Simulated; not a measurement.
{"formula": "CsRbPb2F6", "space_group": "Amm2", "property": "effective masses", "method": {"name": "r²SCAN without spin–orbit coupling or phonons, as the bare bands' conductivity masses, averaged over each edge's carriers at 300 K", "program": "The DFT code and BoltzTraP2 26.3.1", "known_error": "Without spin–orbit coupling, masses in compounds of Tl, Pb, Bi, Po or At can be far off, and in our tests on two lead chalcogenides were about four times the measured ones or more."}, "notes": ["A carrier's mass is the harmonic mean over directions.", "The distance to the next band is the least at one k-point, among the states within 0.1 eV of the edge.", "Spin–orbit coupling on its heavy atoms can change the masses markedly.", "Coordinates of k are in the reciprocal axes of the conventional cell.", "The remaining notes are on the crystal's structure and ground state.", "Without spin–orbit coupling, the gap in r²SCAN of a halide of Tl or Pb is typically about 10% too narrow.", "With spin–orbit coupling a gap in r²SCAN is usually too narrow, so it needn't be nearer the real one than the gap without."], "caution": "The crystal's structure or ground state is in some doubt; see the notes after the results.", "values": {"electron_mass_mₑ": 0.68, "electron_masses_by_direction_mₑ": {"along c": 0.47, "along b": 0.67, "along a": 1.2}, "electron_density_of_states_mass_mₑ": 0.72, "effective_density_of_conduction_states_at_300_K_per_cm3": 1.5e+19, "conduction_bottom_at": "zone-boundary point k = (0, 0, 1)", "distance_to_the_next_conduction_band_eV": 0.61, "hole_mass_mₑ": 0.84, "hole_masses_by_direction_mₑ": {"along a": 0.71, "along c": 0.91, "along b": 0.93}, "hole_density_of_states_mass_mₑ": 0.82, "effective_density_of_valence_states_at_300_K_per_cm3": 1.9e+19, "valence_top_at": "zone-boundary point k = (0.5, 0, 0)", "distance_to_the_next_valence_band_eV": 1.06}, "structure": {"cell": {"a": 4.765, "b": 9.243, "c": 9.927}, "sites": [["Cs", "2a", 0, 0, 0], ["Rb", "2a", 0, 0, 0.436], ["Pb", "4e", 0.5, 0.24, 0.7311], ["F", "2b", 0.5, 0, 0.2087], ["F", "2b", 0.5, 0, 0.8261], ["F", "4d", 0, 0.2375, 0.2581], ["F", "4e", 0.5, 0.198, 0.4499]], "relaxed_in": "r²SCAN", "starting_structure": "a calculated one, made by putting other elements into a structure from the Materials Project or the Crystallography Open Database and relaxing it with the learned potential PET-OMat"}, "ground_state": {"method": "r²SCAN", "program": "dft", "energy_above_hull_meV_per_atom": 16, "magnetic_order": "none"}, "notes_on_the_results": {"notes": ["The remaining notes are on the crystal's structure and ground state.", "The crystal's relaxation moved far from the starting structure."]}, "run_times": {"this_property": ["r²SCAN single point with band energies, 2 runs (10 atoms, 48 k-points): 19 s (bands at 52 k-points) and 24 s (bands at 9 k-points) on 4 vCPUs (Intel Xeon).", "r²SCAN single point with band energies, 4 runs (10 atoms, 48 k-points): from 7 s (bands at 248 k-points) to 15 s (bands at 320 k-points) on 16 vCPUs, summing to 39 s.", "BoltzTraP2, band interpolation and Boltzmann transport (10 atoms, 4 bands, 494 irreducible k-points): 14 s on 4 vCPUs (Intel Xeon).", "Together these used 14 vCPU-minutes."]}}